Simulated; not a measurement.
{"formula": "Ru3Rh13", "space_group": "Amm2", "property": "Mössbauer parameters", "of": {"nucleus": "99Ru"}, "method": {"name": "r²SCAN", "program": "dft", "known_error": "In our tests its isomer shifts missed 11 measured ones by 0.06 mm/s on average, of a range of 1.9."}, "notes": ["The parameters are for atoms at rest. Velocities are for the γ ray of 89.4 keV. The coupling is eQVzz, for the excited level's tabulated quadrupole moment Q of +231 mb (Stone, IAEA, INDC(NDS)-0833, 2021). A site's number counts its element's sites in the structure's order.", "The isomer shift is against Ru metal, from the density at the nucleus by a straight line that is fitted to the measured shifts of 11 sites. Four of those are complex ions, which we calculated in salts of our own choice. We haven't compared this nucleus's calculated couplings with measured ones."], "structure": {"cell": {"a": 7.583, "b": 7.603, "c": 7.588}, "sites": [["Ru", "2a", 0, 0, 0], ["Ru", "4c", 0.2486, 0, 0.2442], ["Rh", "2a", 0, 0, 0.4933], ["Rh", "2b", 0.5, 0, 0.4949], ["Rh", "2b", 0.5, 0, 0.9984], ["Rh", "4c", 0.2488, 0, 0.7469], ["Rh", "4d", 0, 0.2481, 0.2463], ["Rh", "4e", 0.5, 0.2476, 0.246], ["Rh", "8f", 0.2489, 0.2492, 0.996]], "relaxed_in": "r²SCAN", "starting_structure": "a calculated one from the Alexandria database"}, "values": {"sites": {"Ru1": {"isomer_shift_mm_per_s": -0.04, "quadrupole_coupling_mm_per_s": 0.03, "Vzz_1e21_V_per_m2": 0.41, "asymmetry": 0.53, "Vzz_axis": "along c"}, "Ru2": {"isomer_shift_mm_per_s": -0.05, "quadrupole_coupling_mm_per_s": -0.06, "Vzz_1e21_V_per_m2": -0.78, "asymmetry": 0.79, "Vzz_axis": "at 14° to its shortest bond (to Ru)"}}, "mean_isomer_shift_mm_per_s": -0.05}, "ground_state": {"method": "r²SCAN", "program": "dft", "energy_above_hull_meV_per_atom": 19, "magnetic_order": "none"}, "notes_on_the_results": {"notes": ["At Ru2, a coarser mesh of k-points changes the quadrupole coupling by 0.01 mm/s.", "By Löwdin's projections, Ru1's d orbitals hold 7.17 electrons, and dxy + dx²−y² − (dxz + dyz)/2 − dz² is 0.00, with z along the axis of Vzz; Ru2's d orbitals hold 7.16 electrons, and dxy + dx²−y² − (dxz + dyz)/2 − dz² is 0.00, with z along the axis of Vzz. These counts move charge from anions to cations, so they compare only between sites with like neighbours, and to about 0.03 electron. A positive imbalance makes Vzz more positive, but uneven p orbitals, which aren't counted, often outweigh it."]}, "run_times": {"this_property": ["r²SCAN single point with electric field gradients, 2 runs (16 atoms): 42 s (392 k-points) and 1.8 min (864 k-points) on 16 vCPUs (Intel Xeon).", "r²SCAN single point (16 atoms, 392 k-points): 44 s on 16 vCPUs (Intel Xeon).", "Together these used 51 vCPU-minutes."]}}